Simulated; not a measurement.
{"formula": "Cd2SnGeP4", "space_group": "I-4", "property": "large polarons", "method": {"name": "r²SCAN, by Fröhlich's model and Feynman's solution of it, from the band masses, the Born charges and the vibrations at Γ", "program": "dft", "known_error": "In our tests on six simple semiconductors and halides, the electrons' coupling lay within 20% of the value that follows from measurements in five (listed by Devreese, arXiv:cond-mat/0004497) and was half of it in CuCl (whose measured phonon we took from memory), and holes, edges of d or f bands and compounds of Pb, Bi or Po weren't tested."}, "notes": ["Spin–orbit coupling is left out. Where an edge is made of the levels of Sn, other than s levels, it can change that carrier's mass severalfold, and the other values change with the mass.", "Masses are in electron masses, at the polar phonons' energy from each band edge, and α is the Fröhlich coupling. The model leaves out short-range forces, which can trap a carrier whatever its α."], "caution": "Some of these results are doubtful; see the notes after them.", "structure": {"cell": {"a": 5.844, "c": 11.229}, "sites": [["Cd", "2a", 0, 0, 0], ["Cd", "2c", 0, 0.5, 0.25], ["Sn", "2b", 0, 0, 0.5], ["Ge", "2d", 0, 0.5, 0.75], ["P", "8g", 0.2293, 0.2649, 0.6309]], "relaxed_in": "r²SCAN", "starting_structure": "a calculated one from the Open Quantum Materials Database"}, "values": {"electron_frohlich_coupling": 0.104, "electron_polaron_binding_meV": 3.9, "electron_polaron_mass_m_e": 0.094, "hole_frohlich_coupling": 0.2, "hole_polaron_binding_meV": 7.6, "hole_polaron_mass_m_e": 0.35, "mean_longitudinal_polar_phonon_meV": 38}, "ground_state": {"method": "r²SCAN", "program": "dft", "energy_above_hull_meV_per_atom": 4, "magnetic_order": "none"}, "notes_on_the_results": {"notes": ["ε∞ is 10.83 and ε₀ is 13.5, and 1/ε∞ − 1/ε₀, as a mean over directions, is 0.0182. The longitudinal polar modes that screen most lie between 20 and 46 meV.", "Electrons, at Γ: the conductivity mass is 0.092, and α uses ⟨√m⟩² = 0.089. Summed over the polar modes, α is 0.10, and with a mean phonon of 38 meV the length √(ħ/2mω) is 33.7 Å. The polaron is bound by 3.9 meV, and its mass is 0.094.", "Holes, at Γ: the conductivity mass is 0.34, and α uses ⟨√m⟩² = 0.32. Summed over the polar modes, α is 0.20, and with a mean phonon of 38 meV the length √(ħ/2mω) is 17.7 Å. The polaron is bound by 7.6 meV, and its mass is 0.35. With the band's anisotropy, the coupling adds to the polaron's mass, to first order, as α = 0.24 would in a round band. By direction and band, the masses run from about 0.083 to 0.51 or more, so one mass stands for them only roughly.", "Each band within 0.12 eV of an edge is calculated out to 0.4 Å⁻¹ from it, and interpolated smoothly between the calculated directions. The conductivity mass is from the carriers' mean squared speed in those bands, by Boltzmann's weights. Their kT is set to two fifths of the phonons' energy, so that a parabolic band's current would be carried at that energy.", "For the coupling and the range of masses, a band is taken as a parabola in each direction, which understates α and the polaron's mass where it flattens further out. Where it doesn't reach the phonons' energy, the parabola is fitted where it comes nearest to that, and is rough. In the coupling, a split-off band counts by its Boltzmann factor at 300 K, or is left out if it's over 0.04 eV away and flat in some direction. A polaron's mass is the conductivity mass times the factor that Feynman's whole solution gives for the ellipsoid that best fits its band.", "With so narrow a calculated gap, ε∞ and a light band's mass can be far off, and the polarons' values with them.", "The remaining notes are on the crystal's structure and ground state.", "At its size, the gap in r²SCAN is typically 20 to 40% too narrow, by our tests, and can be under half the real one."]}, "run_times": {"this_property": ["r²SCAN DFPT Γ-point phonons, permittivity and Born charges with their ground state (8 atoms, 128 k-points, 1,152-point non-uniform k-mesh for the field's response in a reduced basis): 7.2 min on 16 vCPUs (AMD EPYC).", "r²SCAN single point with band energies, 2 runs (8 atoms, 4×4×4 k-mesh): 17 s (bands at 49 k-points) and 77 s (bands at 169 k-points) on 4 vCPUs (Intel Xeon).", "Together these used 2.0 vCPU-hours."]}}